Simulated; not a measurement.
{"formula": "Li4Ni3Sb(PO4)4", "space_group": "Pm", "property": "magnetic ordering temperature, exchange couplings and magnons", "method": {"name": "r²SCAN+U (U = 2.4 eV on Ni) fit to collinear orders' energies, with a classical Monte Carlo", "program": "The DFT code and UppASD 6.0.2", "known_error": "On oxides and fluorides with a U it was mostly too low, and came within a quarter of the measured ordering temperature for 7 of 9 in our first test but only 1 of 11 in a second, where it gave 0.1 to 2 times the measured one, and it was far too high for a ferromagnetic iodide."}, "notes": ["These values belong to the calculated collinear order, which may well not be the real one, and another order would have others.", "The couplings are from the energies of collinear orders, with the relaxed crystal held. 14 runs were made, in cells of up to 56 atoms. The k-meshes have 32 to 72 points.", "In a ferrimagnet the Curie–Weiss temperature describes only the susceptibility far above the transition, and says little about the transition itself.", "The Curie–Weiss temperature is much rougher than an ordering temperature, and can have the wrong sign where couplings compete.", "A coupling's neighbours are the number of such pairs that an atom of its first site has, on average.", "With a U the couplings and magnons may still be too strong. Classical spins order too low, which can hide that in the temperature.", "An element's sites are numbered as they come in the structure.", "The values leave out spin–orbit coupling.", "The remaining notes are on the crystal's structure and ground state.", "In our tests on oxides of divalent Mn or Ni, the gap in r²SCAN with a U was mostly too narrow, by up to 1.8 eV.", "r²SCAN+U can choose the wrong magnetic order, or give one to a crystal that really has none."], "caution": "The crystal's structure or ground state is in some doubt; see the notes after the results.", "structure": {"cell": {"a": 4.708, "b": 6.211, "c": 10.293, "beta": 92.47}, "sites": [["Li", "2c", 0, 0.2301, 0], ["Li", "2c", 0.4752, 0.249, 0.5262], ["Ni", "1a", 0.5171, 0, 0.7834], ["Ni", "1a", 0.9127, 0, 0.3056], ["Ni", "1b", 0.0167, 0.5, 0.7363], ["Sb", "1b", 0.4663, 0.5, 0.2252], ["P", "1a", 0.0666, 0, 0.6128], ["P", "1a", 0.4309, 0, 0.0825], ["P", "1b", 0.5904, 0.5, 0.9102], ["P", "1b", 0.9132, 0.5, 0.4339], ["O", "1a", 0.1738, 0, 0.4747], ["O", "1a", 0.2982, 0, 0.9422], ["O", "1a", 0.7542, 0, 0.0924], ["O", "1a", 0.7413, 0, 0.6177], ["O", "1b", 0.234, 0.5, 0.4515], ["O", "1b", 0.2674, 0.5, 0.9069], ["O", "1b", 0.7188, 0.5, 0.0549], ["O", "1b", 0.7746, 0.5, 0.5672], ["O", "2c", 0.2069, 0.1992, 0.684], ["O", "2c", 0.2998, 0.1991, 0.1462], ["O", "2c", 0.7247, 0.3015, 0.8446], ["O", "2c", 0.7885, 0.308, 0.3507]], "relaxed_in": "r²SCAN+U (U = 2.4 eV on Ni)", "starting_structure": "a calculated one from the Alexandria database"}, "values": {"curie_temperature_K": 14, "mean_field_temperature_K": 25, "curie_weiss_temperature_K": -22, "model_keeps_the_order": true, "magnon_bandwidth_meV": 8.3, "spin_wave_stiffness_meV_Å2": 76, "exchange_stiffness_pJ_per_m": 0.1, "mean_spins_with_what_they_induce_μB": {"Ni1": 2.0, "Ni2": 1.0, "Ni3": 2.0}, "chief_couplings": [{"pair": "Ni1–Ni3", "distance_Å": 3.92, "neighbours": 2, "spins": "opposed", "J_meV": -1.88}, {"pair": "Ni1–Ni3", "distance_Å": 3.94, "neighbours": 2, "spins": "opposed", "J_meV": -1.03}, {"pair": "Ni1–Ni1", "distance_Å": 4.71, "neighbours": 2, "spins": "parallel", "J_meV": 0.1}, {"pair": "Ni2–Ni2", "distance_Å": 4.71, "neighbours": 2, "spins": "parallel", "J_meV": -0.05}, {"pair": "Ni3–Ni3", "distance_Å": 4.71, "neighbours": 2, "spins": "parallel", "J_meV": 0.1}, {"pair": "Ni1–Ni2", "distance_Å": 5.33, "neighbours": 1, "spins": "parallel", "J_meV": 0.4}, {"pair": "Ni1–Ni2", "distance_Å": 5.61, "neighbours": 1, "spins": "parallel", "J_meV": 0.22}, {"pair": "Ni2–Ni3", "distance_Å": 5.42, "neighbours": 2, "spins": "opposed", "J_meV": -1.01}]}, "ground_state": {"method": "r²SCAN+U", "program": "dft", "energy_above_hull_meV_per_atom": 113, "magnetic_order": "ferrimagnetic", "kind_of_order_is_decided_in_this_method": false}, "notes_on_the_results": {"notes": ["They are fitted to E = −Σ J e·e over pairs of unit vectors, so a positive J favours parallel spins. There are 8 couplings, out to 5.6 Å, which take in those of longer bonds. The fit has no separate term for one bond within that reach, at 5.57 Å, so its coupling is either missing or taken in by others. The fit misses the energies by 0.01 meV per spin, where those energies span 5.2 meV per spin.", "All of one atom's couplings add up to: Ni1 +6.66, Ni2 +2.54, Ni3 +8.05 meV. In such a sum each counts as positive where it favours this order. In the model, parallel spins lie 5.2 meV per spin above this order, with the structure held.", "In the model this order is stable against every small turn, so no spiral, canting or other order lies lower.", "The magnons are from linear spin-wave theory without anisotropy. Their stiffness is the geometric mean of three principal values that run from 40 to 150 meV Å².", "With the same couplings, quantum spins that all had one S would have mean-field and Curie–Weiss temperatures (S + 1)/S times as large as these classical ones. But the model's moments differ in size, and if the real spins do too, no such factor holds.", "The remaining notes are on the crystal's structure and ground state.", "The magnetic order is undecided, since the lowest states are too close to rank with confidence."]}, "run_times": {"this_property": ["r²SCAN+U single point, 14 runs (spin-polarised): from 18 s (28 atoms, 72 k-points) to 90 s (56 atoms, 36 k-points) on 16 vCPUs (Intel Xeon), summing to 10 min.", "UppASD, classical Heisenberg Monte Carlo temperature scan with the model's ground state and spin waves (3 spins and 11 couplings per cell, supercells of some thousands of spins): 18 s on 16 vCPUs (AMD EPYC).", "Together these used 2.8 vCPU-hours."]}}